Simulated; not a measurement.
{"formula": "CsTi3Bi5", "space_group": "P6/mmm", "property": "the bulk modulus, at the volume where the RPA's energy is least", "method": {"name": "the RPA on the bulk modulus, starting from the crystal as relaxed in r²SCAN+rVV10", "program": "our DFT code", "by_quantity": ["bulk modulus: RPA; Reuss's bound; only a stand-in for this quantity"], "in_general": "Exact exchange plus correlation in the random-phase approximation (RPA), on r²SCAN's orbitals (usually PBEsol's with Na), at five volumes, without vibrations. The ground state's method gives the curve's shape. Against measurements listed by Goldzak et al. (2022) and Levämäki et al. (2014), it missed on average by 2% for seven simple insulators, 4% for ten nonmagnetic transition metals and 7% for five soft metals. r²SCAN missed by 3, 8 and 6%. VASP gives the exchange and correlation energies, or our DFT code for a soft metal, and the other repeats them only in a separate check. Our own scripts choose the cells, combine and extrapolate the runs, and fit the curve.", "caveats": ["The error is judged from the energies' scatter and their changes with the settings, and from the error of the volume, on which a modulus depends steeply. It leaves out the RPA's own error."]}, "notes": ["The error is judged from the energies' scatter and their changes with the settings, and from the error of the volume, on which a modulus depends steeply. It leaves out the RPA's own error. The calculations went as far as 32 k-points, with reduced cutoffs on the finest mesh."], "structure": {"cell": {"a": 5.782, "c": 9.396}, "sites": [["Cs", "1a", 0, 0, 0], ["Ti", "3g", 0.5, 0, 0.5], ["Bi", "1b", 0, 0, 0.5], ["Bi", "4h", "1/3", "2/3", 0.2419]], "relaxed_in": "r²SCAN+rVV10", "starting_structure": "a calculated one from the Open Quantum Materials Database"}, "values": {"bulk_modulus_by_the_RPA_in_GPa": "24 (Reuss's bound; only a stand-in for this quantity)"}, "notes_on_the_results": {"notes": ["Our DFT code calculated the energy by the RPA, with exact exchange, on r²SCAN's orbitals, at 24.75, 27.35, 30.23, 33.41 and 36.92 Å³ per atom. The cell's shape changes as it does under a slight pressure in r²SCAN+rVV10. At each volume, r²SCAN+rVV10 relaxed the atoms.", "Bulk modulus by the RPA: 24 ± 3 GPa, at zero pressure and without vibrations. That is at 30.17 Å³ per atom, where its energy is least.", "From the same cells r²SCAN+rVV10 gives 25 GPa, at its own 30.23 Å³ per atom. The two methods' own moduli differ by no more than the error, so this doesn't settle which is the larger.", "Both methods' values here are for a cell whose shape is free, which is Reuss's bound. This crystal yields unevenly, so in r²SCAN+rVV10 Hill's mean, which a ground state's stiffness gives, is about 29% higher. That difference comes from the definition, and not from the method.", "At those volumes the RPA's energy lies 139, 24, 0, 19 and 63 meV per atom above the lowest of them, and r²SCAN+rVV10's figures are 151, 29, 0, 18 and 62.", "r²SCAN+rVV10's curve is scaled and tilted to fit the RPA's energies, which scatter about it by 1.9 meV per atom. The symmetry is kept, so nothing here tests whether the crystal is stable."], "on_the_method": {"uncertainty_of_the_calculation": {"bulk modulus": "2.7 GPa"}}}, "run_times": {"this_calculation": ["Our DFT code, r²SCAN+rVV10 relaxation in a fixed cell, 7 runs (9 atoms, 486 k-points): from 12 s (2 steps) to 36 s (3 steps) on 16 vCPUs, summing to 2.3 min.", "Our DFT code, RPA@r²SCAN total energy at reduced cutoffs with its ground state, 10 runs (9 atoms, 200 eV response cutoff): from 26 min (18 k-points, 559 empty bands) to 89 min (32 k-points, 683 empty bands) on 32 vCPUs, summing to 8.5 h.", "Our DFT code, r²SCAN single point, 2 runs (9 atoms, 864 k-points, 800 eV cutoff): 42 to 54 s each on 4 vCPUs (AMD EPYC).", "Our DFT code, r²SCAN single point, 3 runs (9 atoms, 800 eV cutoff): from 14 s (1,008 k-points) to 21 s (1,183 k-points) on 16 vCPUs (AMD EPYC), summing to 50 s.", "Our DFT code, RPA@r²SCAN total energy with its ground state, 5 runs (9 atoms, 18 k-points, 400 eV response cutoff): from 51 min (1,431 empty bands) to 5.4 h (2,134 empty bands) on 32 vCPUs, summing to 11 h.", "Together these used 622 vCPU-hours."]}}